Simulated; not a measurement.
{"formula": "Fr4CaMg3F12", "space_group": "R-3m", "property": "refractive index and optical absorption", "method": {"name": "r²SCAN with spin–orbit coupling, by independent particles, with the shift that would give HSE06's gap without the coupling, and without excitons, local fields or phonons", "program": "dft", "known_error": "In our tests it missed 15 measured gaps of compounds of Tl, Pb or Bi by 0.4 eV on average, mostly too low, and eight refractive indices were 4% too high."}, "notes": ["Each transition is smeared by 0.1 eV, which limits how well an onset is placed.", "The onsets rest on HSE06's gap, which is too narrow in such halides, and leave out excitons, which lower a real edge and so take back part of that error. In our tests on five, that gap lay from 1.5 eV under the measured edge of absorption to 0.3 above it.", "The remaining notes are on the crystal's structure and ground state.", "Nearly all the compounds of Fr from which the hull is built are copies of like elements' compounds, so a missing competing phase is likelier than usual.", "The gap of a halide in r²SCAN is typically 25 to 35% too narrow, by our tests.", "With spin–orbit coupling a gap in r²SCAN is usually too narrow, so it needn't be nearer the real one than the gap without."], "values": {"refractive_index_at_long_wavelengths": 1.54, "electronic_permittivity": 2.38, "refractive_index_at_589_nm": 1.55, "birefringence_at_long_wavelengths": 0.002, "birefringence_at_589_nm": 0.002, "abbe_number": 84, "onset_of_direct_absorption_at_1_per_μm_eV": 8.2, "onset_above_band_gap_eV": 0.06, "onset_of_direct_absorption_at_10_per_μm_eV": 9.15, "direct_absorption_at_589_nm_per_μm": 0, "efficiency_of_an_ideal_solar_cell_0.5_μm_thick_by_direct_absorption_percent": 0.0}, "structure": {"cell": {"a": 6.338, "c": 30.022}, "sites": [["Fr", "6c", 0, 0, 0.1314], ["Fr", "6c", 0, 0, 0.2833], ["Ca", "3a", 0, 0, 0], ["Mg", "3b", 0, 0, 0.5], ["Mg", "6c", 0, 0, 0.4087], ["F", "18h", 0.1355, 0.8645, 0.4563], ["F", "18h", 0.1569, 0.8431, 0.6249]], "relaxed_in": "r²SCAN", "starting_structure": "a guess, made by putting other elements into another crystal's structure, with its cell estimated from like compounds, by learned potentials and a fit to DFT's volumes"}, "ground_state": {"method": "r²SCAN", "program": "dft", "energy_above_hull_meV_per_atom": 0, "magnetic_order": "none"}, "notes_on_the_results": {"notes": ["Every transition is moved up by 1.09 eV, which without the coupling would make the least direct gap 8.47 eV, as in HSE06. The coupling narrows r²SCAN's least direct gap by 0.34 eV, to 7.05 eV, which the shift makes 8.13 eV. The band gap is taken as 8.13 eV too, since the change in r²SCAN's would leave the one in HSE06 at 8.14 eV, above that direct gap.", "Some polarisation reaches 1 per μm at 8.16 eV, and at 8.34 eV all of them do, a spread of 0.18 eV. By axis, it is first reached at 8.16 eV across c and 8.34 eV along c.", "Up to 15 eV, the mean ε₂, smoothed by 0.1 eV, has peaks of 3.3 at 11.2 eV and 2.9 at 13.6 eV.", "Without the coupling, by the same functional and shift, absorption would reach 1 per μm at 8.49 eV, which is 0.06 eV above its band gap of 8.43 eV; the spread between polarisations would be 0.23 eV; the index at 589 nm would be 1.55; the Abbe number would be 88.5; a film's efficiency would be 0.0%.", "HSE06's own gap with the coupling is 7.95 eV, where this spectrum takes 8.13."]}, "run_times": {"this_property": ["r²SCAN single point (20 atoms, 32 k-points): 22 s on 4 vCPUs (Intel Xeon).", "HSE06 single point with band energies (20 atoms, 25 k-points, bands at 3 k-points): 24 s on 32 vCPUs (Intel Xeon).", "r²SCAN+SOC single point with band energies (20 atoms, 32 k-points, with a search for the band edges over many further k-points): 3.5 min on 16 vCPUs (Intel Xeon).", "r²SCAN+SOC single point with independent-particle optics (20 atoms, 108 k-points, 2,916-point k-mesh for the optics, 170 empty bands): 1.7 h on 32 vCPUs (Intel Xeon).", "r²SCAN single point with independent-particle optics (20 atoms, 108 k-points, 2,916-point k-mesh for the optics, 85 empty bands): 5.0 min on 16 vCPUs (Intel Xeon).", "r²SCAN single point with independent-particle optics (20 atoms, 49 k-points, 85 empty bands, k·p interpolation between the k-points): 9.2 min on 4 vCPUs (Intel Xeon).", "Together these used 57 vCPU-hours."]}}